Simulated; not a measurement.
{"formula": "Cr2GeN", "space_group": "Cmcm", "property": "electric field gradients and quadrupole couplings", "method": {"name": "r²SCAN", "program": "dft", "known_error": "In our tests on 74 crystals, none a known magnet or with a U, 83 quadrupole couplings lay typically 10% from the measured ones, but small ones can be far off, and in four salts with nearly degenerate d orbitals Fe's Mössbauer splittings were mostly 1.6 to 3 times too large."}, "notes": ["The gradients are for atoms at rest. Vzz is the tensor's principal value of largest size. A coupling is the size of eQVzz/h, for the isotope's tabulated quadrupole moment Q (Stone, IAEA, INDC(NDS)-0833, 2021).", "The gradients are those of the magnetic state, whose order, uneven filling of the orbitals or slight distortion can give a site a gradient or an asymmetry that the structure's symmetry forbids. Where it makes a site's atoms differ, the largest is given. An NQR line leaves out the hyperfine field of that order, which would split it.", "The remaining notes are on the crystal's structure and ground state.", "r²SCAN can give a metal moments that are too large, or that the real one lacks, and can choose the wrong order."], "caution": "Some of these results are doubtful; see the notes after them.", "values": {"sites": {"Cr": {"Vzz_1e21_V_per_m2": 1.12, "asymmetry": 0.09, "isotope": "53Cr", "quadrupole_coupling_size_MHz": 4.05, "highest_NQR_line_MHz": 2.03}, "Ge": {"Vzz_1e21_V_per_m2": -15.8, "asymmetry": 0.23, "isotope": "73Ge", "quadrupole_coupling_size_MHz": 74.9, "highest_NQR_line_MHz": 12.4}, "N": {"Vzz_1e21_V_per_m2": 0.46, "asymmetry": 0.79, "Vzz_axis": "at 49° to its shortest bond (to Cr)", "isotope": "14N", "quadrupole_coupling_size_MHz": 0.228, "highest_NQR_line_MHz": 0.215}}}, "structure": {"cell": {"a": 3.052, "b": 4.974, "c": 12.361}, "sites": [["Cr", "8f", 0, 0.3445, 0.0922], ["Ge", "4c", 0, 0.6873, 0.25], ["N", "4a", 0, 0, 0]], "relaxed_in": "r²SCAN", "starting_structure": "a calculated one from the Open Quantum Materials Database"}, "ground_state": {"method": "r²SCAN", "program": "dft", "energy_above_hull_meV_per_atom": 84, "magnetic_order": "antiferromagnetic"}, "notes_on_the_results": {"notes": ["By Löwdin's projections, N's p orbital along the axis of Vzz holds 1.41 electrons, and the two across it 1.43 each on average. These counts move charge from anions to cations, so they compare only between sites with like neighbours, and to about 0.03 electron. In our tests an imbalance of under 0.2 electron followed the gradient poorly.", "At Cr and Ge, a coarser mesh of k-points may change the gradient by up to a quarter, or by 0.04 × 10²¹ V/m² where it is small.", "The remaining notes are on the crystal's structure and ground state.", "The crystal's relaxation began in space group P6_3/mmc with 8 atoms in the primitive cell, and didn't keep that symmetry."]}, "run_times": {"this_property": ["r²SCAN single point with electric field gradients, 2 runs (16 atoms, spin-polarised): 28 s (462 k-points) and 44 s (1,040 k-points) on 16 vCPUs (Intel Xeon).", "r²SCAN single point (16 atoms, 600 k-points, spin-polarised): 42 s on 16 vCPUs (Intel Xeon).", "Together these used 30 vCPU-minutes."]}}